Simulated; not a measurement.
{"step": "Ir(acac)3* + O* → Ir(CH3C(O)CC(CH3)O)(acac)2* + OH*", "abbreviations": {"acac": "acetylacetonate, C5H7O2"}, "face": "Ir(111)", "about": "Part of a network of reactions for the thermal atomic layer deposition of Ir on itself. The slab was cut from the crystal at rev-vdW-DF2's lattice (a = 3.859 Å), and is 11.1 Å thick, with its lowest 67% of atoms held. In rev-vdW-DF2's tests of this slab with Cl, CO and an adatom, a finer k-mesh than the energies' moved an energy of adsorption by up to 0.02 eV (1.0%), a wider cell (where the site was the same) by 0.05 eV (2.3%), and more held layers by 0.06 eV (2.9%), where the percentages are of those energies' mean size.", "method": "Plane-wave PAW DFT in our DFT code. rev-vdW-DF2 made the structures and vibrations, from starts that learned potentials proposed, and r²SCAN+rVV10, optB88-vdW and RPBE are single points on those structures. optB88-vdW is close kin to rev-vdW-DF2, so their agreement shows little, and RPBE has no dispersion, so it binds large fragments too weakly. A star marks what is adsorbed. Each fragment is alone in its cell on a clean face, where a film that grows is crowded and rough. Energies are electronic, with no zero-point energy unless they say so. The slab is Ir150, with its lowest 100 atoms held, in a cell of 1.61 nm² by 32.5 Å, with a dipole correction. Its k-mesh is 2×2 shifted for structures and 3×3 shifted for energies, which are extrapolated from a Gaussian smearing of 0.2 eV. Each energy had a search for lower electronic states. rev-vdW-DF2's also tested for a magnet, and the other methods have spin only where it found one. Wavenumbers are with the slab held still, so by the reduced mass the stretch of a bond to one of its atoms is too low, by up to about half where that atom is much the lighter. Reactants and products are each at their lowest found, and apart, from runs that aren't among those timed here. For a metal complex that any cycle doses, a whole silane, H2, O2, O3 and N2O, that is only among the forms in which it lands from the gas. Atoms count as bonded within 1.22 times the sum of their covalent radii plus 0.1 Å, and hollows of different stacking aren't told apart.", "search": "The learned potential PET-MAD began 18 scans and 40 guesses with the bonds half made, and refined the lowest, which it also tried at 24 other places. Another learned potential climbed from 32 copies of the lowest tops. A second search began from a low pose of Ir(acac)3* that DFT had relaxed. DFT tried 4 of the lowest paths, and a lower one may exist. Moves between sites and conformers are taken to be faster than the step. One calculator jumped between all these structures, which is the likely cause of any warning on its trajectory's energy.", "known_errors": ["Against 15 barriers of small molecules on Ru, Rh, Ir and NiAl, derived from measurements (three are those of functionals that match molecular beams, one of them RPBE), the mean absolute error was 0.41 eV (46% of the mean size) in rev-vdW-DF2, 0.50 (55%) in r²SCAN+rVV10, 0.35 (39%) in optB88-vdW and 0.16 (18%) in RPBE. On average rev-vdW-DF2 put the 7 from the gas 0.56 eV (77%) too low, the 5 splittings on the surface 0.29 eV (31%) too low and the 3 recombinations 0.28 eV (22%) too high. In rev-vdW-DF2, 29 differences between them of over 0.2 eV (0.87 on average) were 58% off, and 86% had the right sign. So rev-vdW-DF2 missed our pass mark (0.2 eV and 25%, with differences under 50% off and 85% right in sign). RPBE met it. Trends between faces are barely tested. No measured case had a halogen, a precursor or a large ligand, or was on Mo or a silicide.", "In all 26 whole reactions that were checked against tabulated enthalpies (of metal halides, carbonyls and RuO₄), all four methods put the way from the gaseous precursor to the film too far uphill, by a mean 1.6 to 1.9 eV a molecule (47% to 57% of the mean size). Their spread doesn't show this error, and how it's shared among the steps is unknown.", "A random 162 steps were searched again on PET-MAD alone, about three times as hard and from another seed. In rev-vdW-DF2 its top was over 0.1 eV lower (about 14% of a typical barrier) in 24, and that much higher in 11. Only 10 of the lower ones were converged saddles that lead to the products, and those were at most 0.5 eV lower.", "As a test of the program alone, VASP made r²SCAN+rVV10 single points on the same structures for 1099 steps of smaller fragments without spin. Its barriers differed from our DFT code's by a mean 0.004 eV (0.6% of their mean size), and by at most 0.03."], "outcome": "The top is a saddle that was converged on DFT's forces, with a negative curvature along its mode. DFT relaxations from its two sides gave the structures before and after it. Those could stop at 0.05 eV/Å, so either may be a shelf and no true minimum.", "top_above_the_reactants_eV": {"rev-vdW-DF2": 1.43, "r²SCAN+rVV10": 1.59, "optB88-vdW": 1.37, "RPBE": 1.17, "range": "0.42 eV, 30% of their mean size (0.22 eV without RPBE)"}, "reaction_energy_eV": {"rev-vdW-DF2": -0.65, "r²SCAN+rVV10": -0.84, "optB88-vdW": -0.65, "RPBE": 0.27, "range": "1.11 eV, 184% of their mean size (0.19 eV without RPBE)", "signs": "differ, but only by RPBE's"}, "rates": {"about": "By transition-state theory, at kT/h over the highest in free energy of the top and the two sides, with no tunnelling, diffusion or count of equivalent paths. Where two fragments meet, a constant is per site, and is to be multiplied by both coverages. The adsorbate's atoms vibrate harmonically on a rigid slab, with imaginary modes and those under 50 cm⁻¹ raised to that, which understates the entropy of what is loosely bound.", "°C": [200, 300, 400], "forward": {"rev-vdW-DF2_zero_point_change_to_the_top_eV": -0.12, "rev-vdW-DF2_prefactor_over_the_top_at_300_°C_per_s": "3.4e+13", "log10_rate_constant_per_s": {"rev-vdW-DF2": [-0.5, 2.1, 3.8], "r²SCAN+rVV10": [-2.2, 0.6, 2.6], "optB88-vdW": [0.1, 2.5, 4.2], "RPBE": [2.3, 4.3, 5.7], "range": [4.5, 3.7, 3.1], "range_without_RPBE": [2.3, 1.9, 1.6]}}, "backward": {"rev-vdW-DF2_zero_point_change_to_the_top_eV": -0.09, "rev-vdW-DF2_prefactor_over_the_top_at_300_°C_per_s": "3.6e+13", "log10_rate_constant_per_s": {"rev-vdW-DF2": [-7.7, -3.9, -1.3], "r²SCAN+rVV10": [-11.4, -7.0, -4.0], "optB88-vdW": [-7.1, -3.5, -0.9], "RPBE": [4.9, 6.4, 7.5], "range": [16.3, 13.4, 11.5], "range_without_RPBE": [4.3, 3.5, 3.1]}}}, "in_rev-vdW-DF2": {"apart": {"Ir(acac)3*": "C to 1 Ir (×4); O to 1 Ir (×2)", "O*": "O to 3 Ir", "Ir(CH3C(O)CC(CH3)O)(acac)2*": "Ir to 1 Ir; O to 1 Ir (×4); C to 1 Ir (×4)", "OH*": "O to 2 Ir"}, "along_the_path": {"before": {"eV_against_the_top_on_the_structures_mesh": -0.98, "parting_C8–H9_Å": 1.11, "forming_H9–O44_Å": 2.2, "bonded": "C to 1 Ir (×3); O to 1 Ir; O to 3 Ir"}, "top": {"eV_against_the_top_on_the_structures_mesh": 0.0, "parting_C8–H9_Å": 1.41, "forming_H9–O44_Å": 1.22, "bonded": "C to 1 Ir (×3); O to 1 Ir; O to 2 Ir"}, "after": {"eV_against_the_top_on_the_structures_mesh": -0.19, "parting_C8–H9_Å": 1.96, "forming_H9–O44_Å": 1.0, "bonded": "C to 1 Ir (×3); O to 1 Ir; O to 2 Ir"}}, "at_the_top": {"bonds_to_the_slab_Å": {"C8–Ir(s)": [2.08], "C10–Ir(s)": [2.13], "O15–Ir(s)": [2.14], "C36–Ir(s)": [2.31], "O44–Ir(s)": [2.08, 2.11]}, "own_bonds_Å": {"C2–C6": 1.5, "Ir1–O7": 2.03, "C6–O7": 1.3, "C6–C8": 1.42, "C8–H9": 1.41, "C8–C10": 1.51, "C10–C11": 1.52, "Ir1–O15": 2.02, "C10–O15": 1.47, "C16–C20": 1.5, "Ir1–O21": 2.0, "C20–O21": 1.28, "C20–C22": 1.41, "C22–C24": 1.4, "C24–C25": 1.5, "Ir1–O29": 2.02, "C24–O29": 1.29, "C30–C34": 1.5, "Ir1–O35": 2.01, "C34–O35": 1.27, "C34–C36": 1.46, "C36–C38": 1.45, "C38–C39": 1.5, "Ir1–O43": 2.01, "C38–O43": 1.27, "H9–O44": 1.22}, "bader_charge_e": -0.74, "bader_charges_e": {"Ir1": 1.57, "C2": 0.01, "C6": 0.71, "O7": -1.05, "C8": -0.28, "C10": 0.3, "C11": 0.03, "O15": -0.9, "C16": 0.02, "C20": 0.74, "O21": -1.05, "C22": -0.05, "C24": 0.72, "C25": 0.03, "O29": -1.06, "C30": 0.0, "C34": 0.79, "O35": -1.05, "C36": -0.12, "C38": 0.79, "C39": -0.0, "O43": -1.07, "O44": -0.86}, "work_function_eV": {"clean": 5.75, "with_it": 4.12}, "d_band_centre_of_the_bonded_atoms_when_clean_eV": -2.13, "largest_move_of_a_slab_atom_Å": 0.19, "wavenumbers_cm-1": "1264i 19 31 48 57 59 67 76 78 87 94 113 136 141 161 172 177 185 191 199 212 214 224 229 231 240 260 267 273 278 281 299 302 308 313 326 362 390 403 417 436 456 466 479 494 498 518 539 563 595 618 628 644 652 663 687 693 697 743 776 840 892 918 925 933 945 946 968 979 985 997 998 1004 1007 1009 1014 1019 1020 1046 1130 1133 1177 1194 1211 1255 1263 1331 1332 1337 1338 1345 1350 1351 1355 1375 1390 1398 1400 1403 1407 1411 1416 1418 1421 1422 1423 1427 1454 1486 1509 1519 1532 2898 2901 2924 2936 2953 2954 2955 2955 2992 2993 3000 3009 3009 3027 3032 3035 3041 3053 3054 3109", "structure_Å": "Ir1 0.00 0.00 3.79; C2 2.78 -2.98 3.47; H3 2.98 -3.87 2.86; H4 2.91 -3.20 4.54; H5 3.51 -2.21 3.19; C6 1.41 -2.43 3.24; O7 0.92 -1.76 4.24; C8 0.65 -2.68 2.06; H9 0.86 -4.07 2.02; C10 -0.79 -2.23 2.03; C11 -1.73 -2.86 3.05; H12 -1.34 -2.74 4.07; H13 -2.73 -2.41 2.99; H14 -1.81 -3.94 2.83; O15 -0.78 -0.77 2.08; C16 -3.60 -0.28 6.05; H17 -3.86 0.02 7.07; H18 -4.24 0.26 5.33; H19 -3.81 -1.35 5.92; C20 -2.16 0.00 5.73; O21 -1.82 -0.36 4.55; C22 -1.32 0.59 6.69; H23 -1.77 0.80 7.66; C24 0.03 0.93 6.55; C25 0.78 1.55 7.70; H26 1.69 0.98 7.90; H27 1.08 2.57 7.44; H28 0.17 1.59 8.62; O29 0.75 0.78 5.49; C30 -0.59 4.15 3.17; H31 -1.68 4.15 3.03; H32 -0.37 4.45 4.21; H33 -0.13 4.89 2.50; C34 -0.02 2.77 2.98; O35 -0.74 1.84 3.45; C36 1.33 2.63 2.45; H37 1.84 3.60 2.43; C38 2.23 1.56 2.85; C39 3.67 1.87 3.09; H40 3.75 2.16 4.16; H41 4.30 0.99 2.93; H42 4.04 2.72 2.49; O43 1.87 0.38 3.15; O44 1.08 -5.20 1.60; Ir(s) 1.20 -2.54 0.06; Ir(s) -1.55 -2.57 0.07; Ir(s) -0.25 -0.18 0.09; Ir(s) 1.16 2.21 0.18; Ir(s) -0.23 -4.99 0.00; Ir(s) 2.50 -4.94 0.07"}}, "notes": ["Ir(acac)3* is taken as it lands from the gas, with no full bond from its Ir to the slab. A form with one may be much lower, and may be the one in which it lands on another face.", "Whatever has over nine atoms other than H is in a wider cell than the rest. Each energy is taken against its own cell's clean slab."], "run_times": ["a search for a fragment's poses with the learned potential PET-MAD (193 atoms): 1,381 s on 16 vCPUs (AMD EPYC).", "a search for a step's saddles with the learned potential PET-MAD, 2 runs (194 atoms): 1,290 to 1,366 s each on 16 vCPUs (AMD EPYC).", "rev-vdW-DF2 search for a saddle and its ends in our DFT code, with the learned potential PET-MAD choosing the steps, 3 runs (194 atoms): 1,378 to 4,208 s each on 16 vCPUs (AMD EPYC).", "rev-vdW-DF2 relaxation of a slab in our DFT code (150 atoms): 177 s on 16 vCPUs (AMD EPYC).", "a run of our DFT code that needed more memory, 2 runs (150 to 194 atoms): 257 to 319 s each on 16 vCPUs (AMD EPYC).", "rev-vdW-DF2 single point on a slab in our DFT code, with a search for lower electronic states, 2 runs (150 to 194 atoms): 979 to 1,174 s each on 32 vCPUs (AMD EPYC).", "r²SCAN+rVV10 single point on a slab in our DFT code, with a search for lower electronic states, 2 runs (150 to 194 atoms): 796 to 1,030 s each on 16 vCPUs (AMD EPYC).", "optB88-vdW single point on a slab in our DFT code, with a search for lower electronic states, 2 runs (150 to 194 atoms): 234 to 355 s each on 16 vCPUs (AMD EPYC).", "RPBE single point on a slab in our DFT code, with a search for lower electronic states, 2 runs (150 to 194 atoms): 158 to 336 s each on 16 vCPUs (AMD EPYC).", "rev-vdW-DF2 single point on a slab in our DFT code, with a search for lower electronic states (150 atoms): 92 s on 16 vCPUs (AMD EPYC).", "searches for saddles and their ends with a learned potential, and not DFT (194 atoms): 20 s on one shared H100.", "rev-vdW-DF2 force constants of an adsorbate by finite differences in our DFT code, 8 runs (194 atoms): 2,059 to 3,024 s each on 16 vCPUs (AMD EPYC)."]}